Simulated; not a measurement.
{"formula": "K2LiAlH6", "space_group": "R-3m", "property": "shifts of the vibrations at Γ with pressure", "method": {"name": "harmonic modes at Γ, from force constants by perturbation theory in r²SCAN, in cells with 2% less and more volume, with the shape and atoms relaxed", "program": "The DFT code, with our own scripts for the modes and their slopes", "known_error": "In our tests on 14 insulators without moments, half of 62 measured slopes, all under 10 cm⁻¹ per GPa, were met within 0.4, and nine in ten within 1.1."}, "notes": ["A Grüneisen parameter is −d ln ν/d ln V, and a slope is that times the frequency over the bulk modulus, both at zero pressure and 0 K.", "In our tests, two codes' Grüneisen parameters differed by up to 0.15 for lines above 170 cm⁻¹, and mostly by up to 0.4 for those from 90 to 150, and none under 90 was compared. For a line near 90 cm⁻¹ that pressure softens fast, they were −5.9 and −4.4.", "Polar modes are taken at their transverse frequencies.", "The remaining notes are on the crystal's structure and ground state.", "The gap in r²SCAN is typically 20 to 30% too narrow, by our tests."], "values": {"highest_mode_slope_cm-1_per_GPa": 35.4, "highest_mode_gruneisen_parameter": 0.65, "least_gruneisen_parameter_of_modes_from_50_cm-1": 0.26, "modes": [{"frequency_cm-1": 104, "symmetry": "Eu", "allowed_in": "infrared", "gruneisen_parameter": 1.3, "slope_cm-1_per_GPa": 4.6, "kinetic_energy_and_motion": "K 79%, Al 18%"}, {"frequency_cm-1": 114, "symmetry": "Eg", "allowed_in": "Raman", "gruneisen_parameter": 1.8, "slope_cm-1_per_GPa": 7.3, "kinetic_energy_and_motion": "K 93%"}, {"frequency_cm-1": 115, "symmetry": "A1g", "allowed_in": "Raman", "gruneisen_parameter": 1.6, "slope_cm-1_per_GPa": 6.5, "kinetic_energy_and_motion": "K 99%"}, {"frequency_cm-1": 121, "symmetry": "A2u", "allowed_in": "infrared", "gruneisen_parameter": 1.7, "slope_cm-1_per_GPa": 7.4, "kinetic_energy_and_motion": "K 99%"}, {"frequency_cm-1": 133, "symmetry": "A1g", "allowed_in": "Raman", "gruneisen_parameter": 1.6, "slope_cm-1_per_GPa": 7.4, "kinetic_energy_and_motion": "K 100%"}, {"frequency_cm-1": 143, "symmetry": "Eg", "allowed_in": "Raman", "gruneisen_parameter": 1.6, "slope_cm-1_per_GPa": 8.1, "kinetic_energy_and_motion": "K 100%"}, {"frequency_cm-1": 169, "symmetry": "A2u", "allowed_in": "infrared", "gruneisen_parameter": 1.8, "slope_cm-1_per_GPa": 10.9, "kinetic_energy_and_motion": "Al 44%, K 34%, Li 15%"}, {"frequency_cm-1": 207, "symmetry": "Eu", "allowed_in": "infrared", "gruneisen_parameter": 1.55, "slope_cm-1_per_GPa": 11.3, "kinetic_energy_and_motion": "Al 51%, K 30%; shifts AlH₆ groups"}, {"frequency_cm-1": 217, "symmetry": "Eu", "allowed_in": "infrared", "gruneisen_parameter": 1.68, "slope_cm-1_per_GPa": 12.9, "kinetic_energy_and_motion": "Al 67%, K 24%; shifts AlH₆ groups"}, {"frequency_cm-1": 245, "symmetry": "A2u", "allowed_in": "infrared", "gruneisen_parameter": 1.05, "slope_cm-1_per_GPa": 9.1, "kinetic_energy_and_motion": "Al 86%; shifts AlH₆ groups"}, {"frequency_cm-1": 271, "symmetry": "Eg", "allowed_in": "Raman", "gruneisen_parameter": 1.69, "slope_cm-1_per_GPa": 16.1, "kinetic_energy_and_motion": "Li 87%"}, {"frequency_cm-1": 296, "symmetry": "Eu", "allowed_in": "infrared", "gruneisen_parameter": 1.75, "slope_cm-1_per_GPa": 18.2, "kinetic_energy_and_motion": "Li 81%"}, {"frequency_cm-1": 414, "symmetry": "A1g", "allowed_in": "Raman", "gruneisen_parameter": 0.76, "slope_cm-1_per_GPa": 11.1, "kinetic_energy_and_motion": "Li 98%"}, {"frequency_cm-1": 442, "symmetry": "A2u", "allowed_in": "infrared", "gruneisen_parameter": 0.95, "slope_cm-1_per_GPa": 14.8, "kinetic_energy_and_motion": "Li 73%, Al 19%"}, {"frequency_cm-1": 443, "symmetry": "A2g", "allowed_in": "neither Raman nor infrared", "gruneisen_parameter": 1.72, "slope_cm-1_per_GPa": 26.8, "kinetic_energy_and_motion": "H 100%; turns AlH₆ groups"}, {"frequency_cm-1": 447, "symmetry": "Eg", "allowed_in": "Raman", "gruneisen_parameter": 1.08, "slope_cm-1_per_GPa": 17.0, "kinetic_energy_and_motion": "H 93%; turns AlH₆ groups"}, {"frequency_cm-1": 508, "symmetry": "A2g", "allowed_in": "neither Raman nor infrared", "gruneisen_parameter": 1.29, "slope_cm-1_per_GPa": 23.0, "kinetic_energy_and_motion": "H 100%; turns AlH₆ groups"}, {"frequency_cm-1": 529, "symmetry": "Eg", "allowed_in": "Raman", "gruneisen_parameter": 1.21, "slope_cm-1_per_GPa": 22.5, "kinetic_energy_and_motion": "H 99%; turns AlH₆ groups"}, {"frequency_cm-1": 735, "symmetry": "A1u", "allowed_in": "neither Raman nor infrared", "gruneisen_parameter": 0.67, "slope_cm-1_per_GPa": 17.4, "kinetic_energy_and_motion": "H 100%; bends AlH₆ groups"}, {"frequency_cm-1": 742, "symmetry": "Eu", "allowed_in": "infrared", "gruneisen_parameter": 0.49, "slope_cm-1_per_GPa": 12.8, "kinetic_energy_and_motion": "H 92%; bends AlH₆ groups"}, {"frequency_cm-1": 773, "symmetry": "A2u", "allowed_in": "infrared", "gruneisen_parameter": 0.44, "slope_cm-1_per_GPa": 12.1, "kinetic_energy_and_motion": "H 83%, Al 16%; bends AlH₆ groups"}, {"frequency_cm-1": 787, "symmetry": "Eu", "allowed_in": "infrared", "gruneisen_parameter": 0.49, "slope_cm-1_per_GPa": 13.6, "kinetic_energy_and_motion": "H 95%; bends AlH₆ groups"}, {"frequency_cm-1": 793, "symmetry": "A1u", "allowed_in": "neither Raman nor infrared", "gruneisen_parameter": 0.52, "slope_cm-1_per_GPa": 14.6, "kinetic_energy_and_motion": "H 100%; bends AlH₆ groups"}, {"frequency_cm-1": 850, "symmetry": "Eu", "allowed_in": "infrared", "gruneisen_parameter": 0.42, "slope_cm-1_per_GPa": 12.7, "kinetic_energy_and_motion": "H 89%; bends AlH₆ groups"}, {"frequency_cm-1": 877, "symmetry": "Eu", "allowed_in": "infrared", "gruneisen_parameter": 0.41, "slope_cm-1_per_GPa": 12.6, "kinetic_energy_and_motion": "H 100%; bends AlH₆ groups"}, {"frequency_cm-1": 947, "symmetry": "Eg", "allowed_in": "Raman", "gruneisen_parameter": 0.33, "slope_cm-1_per_GPa": 11.0, "kinetic_energy_and_motion": "H 100%; bends AlH₆ groups"}, {"frequency_cm-1": 949, "symmetry": "A1g", "allowed_in": "Raman", "gruneisen_parameter": 0.26, "slope_cm-1_per_GPa": 8.8, "kinetic_energy_and_motion": "H 100%; bends AlH₆ groups"}, {"frequency_cm-1": 965, "symmetry": "Eg", "allowed_in": "Raman", "gruneisen_parameter": 0.45, "slope_cm-1_per_GPa": 15.3, "kinetic_energy_and_motion": "H 100%; bends AlH₆ groups"}, {"frequency_cm-1": 998, "symmetry": "A2u", "allowed_in": "infrared", "gruneisen_parameter": 0.33, "slope_cm-1_per_GPa": 11.5, "kinetic_energy_and_motion": "H 93%; bends AlH₆ groups"}, {"frequency_cm-1": 1053, "symmetry": "A1g", "allowed_in": "Raman", "gruneisen_parameter": 0.31, "slope_cm-1_per_GPa": 11.3, "kinetic_energy_and_motion": "H 100%; bends AlH₆ groups"}, {"frequency_cm-1": 1148, "symmetry": "Eg", "allowed_in": "Raman", "gruneisen_parameter": 1.22, "slope_cm-1_per_GPa": 49.2, "kinetic_energy_and_motion": "H 100%; stretches Al–H antisymmetrically"}, {"frequency_cm-1": 1234, "symmetry": "Eg", "allowed_in": "Raman", "gruneisen_parameter": 0.72, "slope_cm-1_per_GPa": 31.1, "kinetic_energy_and_motion": "H 100%; stretches Al–H antisymmetrically"}, {"frequency_cm-1": 1288, "symmetry": "Eu", "allowed_in": "infrared", "gruneisen_parameter": 0.87, "slope_cm-1_per_GPa": 39.7, "kinetic_energy_and_motion": "H 99%; stretches Al–H antisymmetrically"}, {"frequency_cm-1": 1318, "symmetry": "Eu", "allowed_in": "infrared", "gruneisen_parameter": 0.64, "slope_cm-1_per_GPa": 29.8, "kinetic_energy_and_motion": "H 98%; stretches Al–H antisymmetrically"}, {"frequency_cm-1": 1355, "symmetry": "A2u", "allowed_in": "infrared", "gruneisen_parameter": 0.76, "slope_cm-1_per_GPa": 36.1, "kinetic_energy_and_motion": "H 99%; stretches Al–H antisymmetrically"}, {"frequency_cm-1": 1434, "symmetry": "A2u", "allowed_in": "infrared", "gruneisen_parameter": 0.57, "slope_cm-1_per_GPa": 28.6, "kinetic_energy_and_motion": "H 97%; stretches Al–H antisymmetrically"}, {"frequency_cm-1": 1541, "symmetry": "A1g", "allowed_in": "Raman", "gruneisen_parameter": 0.42, "slope_cm-1_per_GPa": 22.6, "kinetic_energy_and_motion": "H 100%; stretches Al–H symmetrically"}, {"frequency_cm-1": 1544, "symmetry": "A1g", "allowed_in": "Raman", "gruneisen_parameter": 0.65, "slope_cm-1_per_GPa": 35.4, "kinetic_energy_and_motion": "H 100%; stretches Al–H symmetrically"}], "bulk_modulus_GPa": 28, "percent_change_of_axes_for_1_percent_of_volume": {"a": 0.34, "c": 0.33}}, "structure": {"cell": {"a": 5.564, "c": 27.142}, "sites": [["K", "6c", 0, 0, 0.127], ["K", "6c", 0, 0, 0.2863], ["Li", "6c", 0, 0, 0.4075], ["Al", "3a", 0, 0, 0], ["Al", "3b", 0, 0, 0.5], ["H", "18h", 0.1445, 0.8555, 0.4608], ["H", "18h", 0.1512, 0.8488, 0.0372]], "relaxed_in": "r²SCAN", "starting_structure": "a calculated one from the Materials Project"}, "ground_state": {"method": "r²SCAN", "program": "dft", "energy_above_hull_meV_per_atom": 0, "magnetic_order": "none"}, "notes_on_the_results": {"notes": ["A separate calculation of its harmonic spectrum, by frozen waves, found no imaginary mode at its own wavevectors."]}, "run_times": {"this_property": ["r²SCAN relaxation in a fixed cell, 5 runs (20 atoms, 196 k-points): from 7 s (2 steps) to 14 s (4 steps) on 16 vCPUs (AMD EPYC), summing to 52 s.", "r²SCAN DFPT Γ-point phonons with their ground state, 3 runs (20 atoms, 32 k-points): 7 to 21 s each on 16 vCPUs, summing to 35 s.", "Together these used 23 vCPU-minutes."]}}